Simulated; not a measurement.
{"material": "amorphous TbYO₃ on GaN", "family": "amorphous insulators on GaN and silicon carbide", "design": {"channel": "GaN", "host": "Tb", "guest": "Y", "share": 0.5, "nitrogen": 0}, "what": "one periodic stack of partly crystallised TbYO₃ and GaN(0001), with two interfaces", "formula": "Ga120Tb20Y20H18N120O69", "method": "Quenched from the melt with the learned potential PET-MAD, and partly relaxed in r²SCAN (our DFT code) with the channel's inner planes held. The barriers use this stack's line-up, HSE06 edges for the channel, and dielectric-dependent PBE0 edges for the vibrating glass. The channel is two mirrored halves, whose backs are capped with hydrogen and face each other across a gap.", "check_against_measurements": {"summary": "Barriers for holes were compared with 18 photoemission values from three groups, mostly of simple oxides on GaN. A change of insulator within one group's values was 0.63 eV off, against 1.03 eV for predicting no change, but among the metal oxides alone it was hardly better than predicting no change. Barriers for electrons failed the same check (1.6 eV off, no better than no change), and oxynitrides, the interface's own dipole and the other properties are unchecked.", "properties": {"barrier for holes": {"bar": "missed, with an error in a change of 0.63 eV, where 0.5 was allowed and predicting no change gives 1.03", "least_change_taken_as_resolved": "0.65 eV"}}, "failed": {"barrier for electrons": "an error in a change of 1.63 eV, against a bar of 0.50 and 1.60 for predicting no change"}}, "known_limit": "Against 12 measured cases on GaN and SiC, ten of this method's conduction edges were within about 0.8 eV, as often high as low. MgO's was about 3 eV too low, and that of an oxide of Al and Ti 1.5 eV too high. So a change in the barrier for electrons between insulators was no better than predicting none. Where our DFT code holds a lanthanide's 4f shell in the core, it uses pslibrary's PAW files with an added f projector. That projector was set by agreement with VASP, so a repeat in VASP isn't wholly independent.", "caveats": ["The learned potential treated Tb as Y. DFT has Tb with its 4f shell in the core, so the edges leave out any 4f levels.", "By our own rule, a cell is partly crystallised if its cations' strongest Bragg peak is over half a perfect crystal's. Glassy ones have 0.15 to 0.4 of it, and some lie between.", "The hybrid's gaps of these glasses can miss those of real films by about 2 eV either way. Silica's is 9.9 eV against a measured 8.9 (Afanas'ev and Stesmans, 2000), and MgO's barriers on GaN are 2.3 eV for holes and 0.1 for electrons, against a measured 1.2 and 2.8 (Supardan and colleagues, 2019)."], "quench_ps": 13.8, "partly_crystallised": true, "strongest_bragg_peak_of_the_cations": 0.533, "barriers_ev": {"electrons": 1.141, "holes": 1.332}, "r2scan_gap_at_one_k_point_ev": 2.425, "largest_force_left_ev_angstrom": 0.019, "structure_from_learned_potential": {"lattice_angstrom": [[9.567, 5.524, 0.0], [-9.567, 5.524, 0.0], [0.0, 0.0, 45.725]], "sites_fractional": [["Ga", 0.0012, 0.4986, 0.6133], ["Ga", 0.1707, 0.8339, 0.6142], ["Ga", 0.0058, 0.001, 0.6153], ["Ga", 0.1713, 0.3332, 0.6123], ["Ga", 0.334, 0.6709, 0.6103], ["Ga", 0.339, 0.1649, 0.6137], ["Ga", 0.5014, 0.4986, 0.6137], ["Ga", 0.6664, 0.8307, 0.6139], ["Ga", 0.5091, 0.0023, 0.6155], ["Ga", 0.6708, 0.3337, 0.614], ["Ga", 0.8396, 0.6687, 0.6125], ["Ga", 0.8375, 0.1673, 0.6147], ["N", 0.1644, 0.6668, 0.5986], ["N", 0.3394, 0.9981, 0.6002], ["N", 0.171, 0.1646, 0.5996], ["N", 0.3371, 0.502, 0.5992], ["N", 0.5054, 0.8373, 0.5989], ["N", 0.5033, 0.3334, 0.6], ["N", 0.6692, 0.6657, 0.5997], ["N", 0.8368, 0.9992, 0.6011], ["N", 0.6726, 0.1687, 0.6], ["N", 0.8356, 0.4996, 0.5993], ["N", 0.0057, 0.8367, 0.5998], ["N", 0.0025, 0.3318, 0.5994], ["Ga", 0.1655, 0.6668, 0.5564], ["Ga", 0.3344, 0.9994, 0.5574], ["Ga", 0.167, 0.1657, 0.557], ["Ga", 0.334, 0.5, 0.5565], ["Ga", 0.5015, 0.8351, 0.5566], ["Ga", 0.5005, 0.3332, 0.5571], ["Ga", 0.6668, 0.6666, 0.557], ["Ga", 0.8341, 0.0001, 0.5577], ["Ga", 0.6674, 0.1667, 0.5573], ["Ga", 0.8335, 0.4996, 0.5568], ["Ga", 0.0012, 0.8344, 0.5571], ["Ga", 0.9998, 0.3329, 0.5569], ["N", 0.0, 0.5, 0.5428], ["N", 0.1667, 0.8333, 0.5428], ["N", 0.0, 0.0, 0.5428], ["N", 0.1667, 0.3333, 0.5428], ["N", 0.3333, 0.6667, 0.5428], ["N", 0.3333, 0.1667, 0.5428], ["N", 0.5, 0.5, 0.5428], ["N", 0.6667, 0.8333, 0.5428], ["N", 0.5, 0.0, 0.5428], ["N", 0.6667, 0.3333, 0.5428], ["N", 0.8333, 0.6667, 0.5428], ["N", 0.8333, 0.1667, 0.5428], ["Ga", 0.0, 0.5, 0.5], ["Ga", 0.1667, 0.8333, 0.5], ["Ga", 0.0, 0.0, 0.5], ["Ga", 0.1667, 0.3333, 0.5], ["Ga", 0.3333, 0.6667, 0.5], ["Ga", 0.3333, 0.1667, 0.5], ["Ga", 0.5, 0.5, 0.5], ["Ga", 0.6667, 0.8333, 0.5], ["Ga", 0.5, 0.0, 0.5], ["Ga", 0.6667, 0.3333, 0.5], ["Ga", 0.8333, 0.6667, 0.5], ["Ga", 0.8333, 0.1667, 0.5], ["N", 0.1667, 0.6667, 0.486], ["N", 0.3333, 1.0, 0.486], ["N", 0.1667, 0.1667, 0.486], ["N", 0.3333, 0.5, 0.486], ["N", 0.5, 0.8333, 0.486], ["N", 0.5, 0.3333, 0.486], ["N", 0.6667, 0.6667, 0.486], ["N", 0.8333, 1.0, 0.486], ["N", 0.6667, 0.1667, 0.486], ["N", 0.8333, 0.5, 0.486], ["N", 0.0, 0.8333, 0.486], ["N", 1.0, 0.3333, 0.486], ["Ga", 0.1667, 0.6667, 0.4432], ["Ga", 0.3333, 1.0, 0.4432], ["Ga", 0.1667, 0.1667, 0.4432], ["Ga", 0.3333, 0.5, 0.4432], ["Ga", 0.5, 0.8333, 0.4432], ["Ga", 0.5, 0.3333, 0.4432], ["Ga", 0.6667, 0.6667, 0.4432], ["Ga", 0.8333, 1.0, 0.4432], ["Ga", 0.6667, 0.1667, 0.4432], ["Ga", 0.8333, 0.5, 0.4432], ["Ga", 0.0, 0.8333, 0.4432], ["Ga", 1.0, 0.3333, 0.4432], ["N", 0.0, 0.5, 0.4292], ["N", 0.1667, 0.8333, 0.4292], ["N", 0.0, 0.0, 0.4292], ["N", 0.1667, 0.3333, 0.4292], ["N", 0.3333, 0.6667, 0.4292], ["N", 0.3333, 0.1667, 0.4292], ["N", 0.5, 0.5, 0.4292], ["N", 0.6667, 0.8333, 0.4292], ["N", 0.5, 0.0, 0.4292], ["N", 0.6667, 0.3333, 0.4292], ["N", 0.8333, 0.6667, 0.4292], ["N", 0.8333, 0.1667, 0.4292], ["Ga", 0.0, 0.5, 0.3864], ["Ga", 0.1667, 0.8333, 0.3864], ["Ga", 0.0, 0.0, 0.3864], ["Ga", 0.1667, 0.3333, 0.3864], ["Ga", 0.3333, 0.6667, 0.3864], ["Ga", 0.3333, 0.1667, 0.3864], ["Ga", 0.5, 0.5, 0.3864], ["Ga", 0.6667, 0.8333, 0.3864], ["Ga", 0.5, 0.0, 0.3864], ["Ga", 0.6667, 0.3333, 0.3864], ["Ga", 0.8333, 0.6667, 0.3864], ["Ga", 0.8333, 0.1667, 0.3864], ["N", 0.1667, 0.6667, 0.3724], ["N", 0.3333, 1.0, 0.3724], ["N", 0.1667, 0.1667, 0.3724], ["N", 0.3333, 0.5, 0.3724], ["N", 0.5, 0.8333, 0.3724], ["N", 0.5, 0.3333, 0.3724], ["N", 0.6667, 0.6667, 0.3724], ["N", 0.8333, 1.0, 0.3724], ["N", 0.6667, 0.1667, 0.3724], ["N", 0.8333, 0.5, 0.3724], ["N", 0.0, 0.8333, 0.3724], ["N", 1.0, 0.3333, 0.3724], ["H", 0.3333, 1.0, 0.3501], ["H", 0.1667, 0.1667, 0.3501], ["H", 0.3333, 0.5, 0.3501], ["H", 0.5, 0.8333, 0.3501], ["H", 0.6667, 0.6667, 0.3501], ["H", 0.6667, 0.1667, 0.3501], ["H", 0.8333, 0.5, 0.3501], ["H", 0.0, 0.8333, 0.3501], ["H", 1.0, 0.3333, 0.3501], ["Ga", 0.9997, 0.502, 0.0001], ["Ga", 0.173, 0.8355, 0.0012], ["Ga", 0.0048, 0.995, 0.9979], ["Ga", 0.1672, 0.3315, 0.9984], ["Ga", 0.3315, 0.665, 0.9976], ["Ga", 0.3333, 0.1682, 0.9989], ["Ga", 0.4979, 0.5021, 0.9993], ["Ga", 0.6725, 0.837, 0.9982], ["Ga", 0.5025, 0.0083, 0.998], ["Ga", 0.6664, 0.3353, 0.0089], ["Ga", 0.83, 0.6668, 0.998], ["Ga", 0.8421, 0.169, 0.0019], ["N", 0.1686, 0.6664, 0.0143], ["N", 0.3381, 0.0053, 0.0143], ["N", 0.1665, 0.1653, 0.0135], ["N", 0.3324, 0.5003, 0.0136], ["N", 0.5022, 0.8376, 0.0113], ["N", 0.4993, 0.3357, 0.0144], ["N", 0.6661, 0.6681, 0.0133], ["N", 0.8377, 0.9989, 0.0139], ["N", 0.6708, 0.169, 0.0143], ["N", 0.8329, 0.5031, 0.0145], ["N", 0.9997, 0.8275, 0.0137], ["N", 0.005, 0.3384, 0.0146], ["Ga", 0.1678, 0.6668, 0.0566], ["Ga", 0.3342, 0.0009, 0.0566], ["Ga", 0.1659, 0.1663, 0.0561], ["Ga", 0.3325, 0.5002, 0.0561], ["Ga", 0.5001, 0.8333, 0.0553], ["Ga", 0.4973, 0.3335, 0.0576], ["Ga", 0.6668, 0.6671, 0.0561], ["Ga", 0.8342, 0.9987, 0.0564], ["Ga", 0.6668, 0.1645, 0.0577], ["Ga", 0.8359, 0.5031, 0.0577], ["Ga", 0.9999, 0.8329, 0.0563], ["Ga", 0.0018, 0.3346, 0.0568], ["N", 0.0, 0.5, 0.0708], ["N", 0.1667, 0.8333, 0.0708], ["N", 0.0, 0.0, 0.0708], ["N", 0.1667, 0.3333, 0.0708], ["N", 0.3333, 0.6667, 0.0708], ["N", 0.3333, 0.1667, 0.0708], ["N", 0.5, 0.5, 0.0708], ["N", 0.6667, 0.8333, 0.0708], ["N", 0.5, 0.0, 0.0708], ["N", 0.6667, 0.3333, 0.0708], ["N", 0.8333, 0.6667, 0.0708], ["N", 0.8333, 0.1667, 0.0708], ["Ga", 0.0, 0.5, 0.1136], ["Ga", 0.1667, 0.8333, 0.1136], ["Ga", 0.0, 0.0, 0.1136], ["Ga", 0.1667, 0.3333, 0.1136], ["Ga", 0.3333, 0.6667, 0.1136], ["Ga", 0.3333, 0.1667, 0.1136], ["Ga", 0.5, 0.5, 0.1136], ["Ga", 0.6667, 0.8333, 0.1136], ["Ga", 0.5, 0.0, 0.1136], ["Ga", 0.6667, 0.3333, 0.1136], ["Ga", 0.8333, 0.6667, 0.1136], ["Ga", 0.8333, 0.1667, 0.1136], ["N", 0.1667, 0.6667, 0.1276], ["N", 0.3333, 1.0, 0.1276], ["N", 0.1667, 0.1667, 0.1276], ["N", 0.3333, 0.5, 0.1276], ["N", 0.5, 0.8333, 0.1276], ["N", 0.5, 0.3333, 0.1276], ["N", 0.6667, 0.6667, 0.1276], ["N", 0.8333, 1.0, 0.1276], ["N", 0.6667, 0.1667, 0.1276], ["N", 0.8333, 0.5, 0.1276], ["N", 0.0, 0.8333, 0.1276], ["N", 1.0, 0.3333, 0.1276], ["Ga", 0.1667, 0.6667, 0.1704], ["Ga", 0.3333, 1.0, 0.1704], ["Ga", 0.1667, 0.1667, 0.1704], ["Ga", 0.3333, 0.5, 0.1704], ["Ga", 0.5, 0.8333, 0.1704], ["Ga", 0.5, 0.3333, 0.1704], ["Ga", 0.6667, 0.6667, 0.1704], ["Ga", 0.8333, 1.0, 0.1704], ["Ga", 0.6667, 0.1667, 0.1704], ["Ga", 0.8333, 0.5, 0.1704], ["Ga", 0.0, 0.8333, 0.1704], ["Ga", 1.0, 0.3333, 0.1704], ["N", 0.0, 0.5, 0.1844], ["N", 0.1667, 0.8333, 0.1844], ["N", 0.0, 0.0, 0.1844], ["N", 0.1667, 0.3333, 0.1844], ["N", 0.3333, 0.6667, 0.1844], ["N", 0.3333, 0.1667, 0.1844], ["N", 0.5, 0.5, 0.1844], ["N", 0.6667, 0.8333, 0.1844], ["N", 0.5, 0.0, 0.1844], ["N", 0.6667, 0.3333, 0.1844], ["N", 0.8333, 0.6667, 0.1844], ["N", 0.8333, 0.1667, 0.1844], ["Ga", 0.0, 0.5, 0.2272], ["Ga", 0.1667, 0.8333, 0.2272], ["Ga", 0.0, 0.0, 0.2272], ["Ga", 0.1667, 0.3333, 0.2272], ["Ga", 0.3333, 0.6667, 0.2272], ["Ga", 0.3333, 0.1667, 0.2272], ["Ga", 0.5, 0.5, 0.2272], ["Ga", 0.6667, 0.8333, 0.2272], ["Ga", 0.5, 0.0, 0.2272], ["Ga", 0.6667, 0.3333, 0.2272], ["Ga", 0.8333, 0.6667, 0.2272], ["Ga", 0.8333, 0.1667, 0.2272], ["N", 0.1667, 0.6667, 0.2412], ["N", 0.3333, 1.0, 0.2412], ["N", 0.1667, 0.1667, 0.2412], ["N", 0.3333, 0.5, 0.2412], ["N", 0.5, 0.8333, 0.2412], ["N", 0.5, 0.3333, 0.2412], ["N", 0.6667, 0.6667, 0.2412], ["N", 0.8333, 1.0, 0.2412], ["N", 0.6667, 0.1667, 0.2412], ["N", 0.8333, 0.5, 0.2412], ["N", 0.0, 0.8333, 0.2412], ["N", 1.0, 0.3333, 0.2412], ["H", 0.3333, 1.0, 0.2635], ["H", 0.1667, 0.1667, 0.2635], ["H", 0.3333, 0.5, 0.2635], ["H", 0.5, 0.8333, 0.2635], ["H", 0.6667, 0.6667, 0.2635], ["H", 0.6667, 0.1667, 0.2635], ["H", 0.8333, 0.5, 0.2635], ["H", 0.0, 0.8333, 0.2635], ["H", 1.0, 0.3333, 0.2635], ["Y", 0.6984, 0.6948, 0.747], ["O", 0.6823, 0.8399, 0.957], ["O", 0.6559, 0.3364, 0.7807], ["Y", 0.9972, 0.8191, 0.6852], ["O", 0.729, 0.4219, 0.8406], ["O", 0.3399, 0.8202, 0.7102], ["O", 0.7002, 0.0071, 0.8269], ["O", 0.7015, 0.3484, 0.901], ["O", 0.8806, 0.3395, 0.7155], ["O", 0.5096, 0.6847, 0.7226], ["Y", 0.22, 0.7659, 0.8711], ["Tb", 0.1665, 0.6555, 0.6801], ["O", 0.5158, 0.1393, 0.716], ["O", 0.1799, 0.9861, 0.7107], ["Y", 0.7281, 0.2453, 0.816], ["O", 0.0264, 0.1657, 0.7095], ["Tb", 0.5329, 0.8078, 0.8078], ["Tb", 0.6919, 0.1993, 0.6856], ["O", 0.344, 0.1528, 0.6539], ["O", 0.0713, 0.6184, 0.7756], ["O", 0.536, 0.0279, 0.6556], ["O", 0.2299, 0.5111, 0.7004], ["Tb", 0.0778, 0.4682, 0.8075], ["O", 0.4501, 0.3837, 0.8375], ["Y", 0.3623, 0.0002, 0.6818], ["Y", 0.6852, 0.5152, 0.6763], ["O", 0.1001, 0.1581, 0.8347], ["O", 0.6977, 0.0415, 0.9108], ["O", 0.6665, 0.8579, 0.7689], ["Tb", 0.5019, 0.8473, 0.9359], ["O", 0.7246, 0.0441, 0.7151], ["O", 0.2112, 0.9122, 0.8383], ["Tb", 0.275, 0.3189, 0.8091], ["O", 0.8126, 0.6511, 0.9572], ["O", 0.5033, 0.4957, 0.7688], ["Y", 0.1535, 0.0868, 0.7502], ["O", 0.0245, 0.6692, 0.7149], ["O", 0.9239, 0.3178, 0.8418], ["Tb", 0.8948, 0.0032, 0.8156], ["O", 0.6892, 0.4861, 0.7233], ["Tb", 0.6405, 0.6401, 0.9304], ["O", 0.9448, 0.3228, 0.9055], ["Y", 0.8686, 0.4855, 0.7505], ["O", 0.1789, 0.3862, 0.7742], ["Y", 0.5285, 0.3012, 0.8716], ["Y", 0.3592, 0.0247, 0.8054], ["Tb", 0.5784, 0.9648, 0.8704], ["O", 0.1233, 0.8703, 0.9018], ["O", 0.9741, 0.067, 0.7722], ["Y", 0.3154, 0.0151, 0.9302], ["O", 0.4912, 0.4974, 0.9593], ["O", 0.5045, 0.5023, 0.6551], ["Tb", 0.0725, 0.2897, 0.8713], ["O", 0.1963, 0.8442, 0.9615], ["O", 0.0507, 0.6143, 0.8396], ["Y", 0.8181, 0.9739, 0.6808], ["O", 0.3209, 0.2884, 0.7228], ["O", 0.3373, 0.186, 0.7807], ["O", 0.0106, 0.4905, 0.6533], ["O", 0.5888, 0.6695, 0.8272], ["O", 0.9836, 0.5128, 0.9605], ["Tb", 0.742, 0.2303, 0.9326], ["Tb", 0.4367, 0.5736, 0.8659], ["Tb", 0.0148, 0.7134, 0.9373], ["O", 0.408, 0.8866, 0.7762], ["Y", 0.6391, 0.5127, 0.8096], ["O", 0.15, 0.9139, 0.7768], ["O", 0.9355, 0.8592, 0.8369], ["O", 0.8443, 0.1664, 0.6561], ["O", 0.6508, 0.8182, 0.6544], ["O", 0.074, 0.6082, 0.9026], ["Tb", 0.1139, 0.0067, 0.869], ["O", 0.1769, 0.3225, 0.6521], ["Tb", 0.3264, 0.4758, 0.7396], ["O", 0.402, 0.9129, 0.9008], ["Tb", 0.5097, 0.3017, 0.746], ["O", 0.5257, 0.1176, 0.8411], ["O", 0.6809, 0.3444, 0.6547], ["Tb", 0.0283, 0.3386, 0.6805], ["O", 0.1715, 0.3317, 0.9583], ["Y", 0.0143, 0.7519, 0.8103], ["O", 0.8891, 0.3183, 0.7796], ["O", 0.4085, 0.7746, 0.8484], ["Tb", 0.2087, 0.1887, 0.6807], ["Tb", 0.9019, 0.1842, 0.7459], ["O", 0.3317, 0.6938, 0.6496], ["O", 0.3242, 0.1674, 0.8953], ["Y", 0.1313, 0.4802, 0.9337], ["Y", 0.1932, 0.7927, 0.7469], ["O", 0.5215, 0.0425, 0.9576], ["O", 0.0101, 0.9994, 0.6569], ["O", 0.1725, 0.8341, 0.6556], ["O", 0.0049, 0.9692, 0.9587], ["Y", 0.5351, 0.8937, 0.7367], ["O", 0.3264, 0.6619, 0.9571], ["O", 0.8594, 0.1779, 0.9625], ["O", 0.8538, 0.6722, 0.6526], ["O", 0.0057, 0.0907, 0.8935], ["Y", 0.8888, 0.0389, 0.9339], ["Y", 0.8956, 0.4553, 0.8742], ["O", 0.5575, 0.7492, 0.8992], ["O", 0.5236, 0.4749, 0.8978], ["O", 0.8159, 0.8022, 0.7073], ["O", 0.2505, 0.4386, 0.8986], ["Y", 0.4599, 0.6515, 0.6756], ["Tb", 0.3367, 0.334, 0.9291], ["O", 0.2331, 0.4582, 0.8368], ["O", 0.824, 0.648, 0.7795], ["O", 0.3506, 0.1851, 0.9594]]}, "structure_after_r2scan": {"lattice_angstrom": [[9.567, 5.524, 0.0], [-9.567, 5.524, 0.0], [0.0, 0.0, 45.725]], "sites_fractional": [["Ga", 0.9981, 0.4962, 0.6132], ["Ga", 0.1679, 0.8329, 0.614], ["Ga", 0.0032, 0.0, 0.6151], ["Ga", 0.1681, 0.3321, 0.6125], ["Ga", 0.3319, 0.6702, 0.6105], ["Ga", 0.337, 0.1643, 0.6139], ["Ga", 0.4987, 0.4981, 0.6139], ["Ga", 0.6634, 0.8288, 0.6137], ["Ga", 0.5062, 0.0012, 0.6153], ["Ga", 0.6684, 0.3339, 0.6139], ["Ga", 0.8374, 0.6675, 0.6122], ["Ga", 0.835, 0.1665, 0.6146], ["N", 0.162, 0.6654, 0.5988], ["N", 0.3371, 0.9975, 0.6002], ["N", 0.1691, 0.164, 0.5998], ["N", 0.3346, 0.5012, 0.5995], ["N", 0.5029, 0.8363, 0.5988], ["N", 0.5008, 0.3331, 0.6], ["N", 0.6668, 0.6642, 0.5997], ["N", 0.8343, 0.998, 0.6011], ["N", 0.6702, 0.1684, 0.6001], ["N", 0.8338, 0.4989, 0.5991], ["N", 0.0035, 0.8361, 0.5997], ["N", 0.0001, 0.3304, 0.5993], ["Ga", 0.1652, 0.6666, 0.5565], ["Ga", 0.3342, 0.9995, 0.5574], ["Ga", 0.1669, 0.1657, 0.5571], ["Ga", 0.3337, 0.4999, 0.5567], ["Ga", 0.5011, 0.835, 0.5566], ["Ga", 0.5002, 0.3333, 0.5571], ["Ga", 0.6665, 0.6663, 0.557], ["Ga", 0.8338, 1.0, 0.5577], ["Ga", 0.6671, 0.1668, 0.5574], ["Ga", 0.8333, 0.4995, 0.5568], ["Ga", 0.0009, 0.8343, 0.557], ["Ga", 0.9996, 0.3328, 0.5569], ["N", 0.0, 0.5, 0.5428], ["N", 0.1667, 0.8333, 0.5428], ["N", 0.0, 0.0, 0.5428], ["N", 0.1667, 0.3333, 0.5428], ["N", 0.3333, 0.6667, 0.5428], ["N", 0.3333, 0.1667, 0.5428], ["N", 0.5, 0.5, 0.5428], ["N", 0.6667, 0.8333, 0.5428], ["N", 0.5, 0.0, 0.5428], ["N", 0.6667, 0.3333, 0.5428], ["N", 0.8333, 0.6667, 0.5428], ["N", 0.8333, 0.1667, 0.5428], ["Ga", 0.0, 0.5, 0.5], ["Ga", 0.1667, 0.8333, 0.5], ["Ga", 0.0, 0.0, 0.5], ["Ga", 0.1667, 0.3333, 0.5], ["Ga", 0.3333, 0.6667, 0.5], ["Ga", 0.3333, 0.1667, 0.5], ["Ga", 0.5, 0.5, 0.5], ["Ga", 0.6667, 0.8333, 0.5], ["Ga", 0.5, 0.0, 0.5], ["Ga", 0.6667, 0.3333, 0.5], ["Ga", 0.8333, 0.6667, 0.5], ["Ga", 0.8333, 0.1667, 0.5], ["N", 0.1667, 0.6667, 0.486], ["N", 0.3333, 1.0, 0.486], ["N", 0.1667, 0.1667, 0.486], ["N", 0.3333, 0.5, 0.486], ["N", 0.5, 0.8333, 0.486], ["N", 0.5, 0.3333, 0.486], ["N", 0.6667, 0.6667, 0.486], ["N", 0.8333, 1.0, 0.486], ["N", 0.6667, 0.1667, 0.486], ["N", 0.8333, 0.5, 0.486], ["N", 0.0, 0.8333, 0.486], ["N", 1.0, 0.3333, 0.486], ["Ga", 0.1667, 0.6667, 0.4432], ["Ga", 0.3333, 1.0, 0.4432], ["Ga", 0.1667, 0.1667, 0.4432], ["Ga", 0.3333, 0.5, 0.4432], ["Ga", 0.5, 0.8333, 0.4432], ["Ga", 0.5, 0.3333, 0.4432], ["Ga", 0.6667, 0.6667, 0.4432], ["Ga", 0.8333, 1.0, 0.4432], ["Ga", 0.6667, 0.1667, 0.4432], ["Ga", 0.8333, 0.5, 0.4432], ["Ga", 0.0, 0.8333, 0.4432], ["Ga", 1.0, 0.3333, 0.4432], ["N", 0.0, 0.5, 0.4292], ["N", 0.1667, 0.8333, 0.4292], ["N", 0.0, 0.0, 0.4292], ["N", 0.1667, 0.3333, 0.4292], ["N", 0.3333, 0.6667, 0.4292], ["N", 0.3333, 0.1667, 0.4292], ["N", 0.5, 0.5, 0.4292], ["N", 0.6667, 0.8333, 0.4292], ["N", 0.5, 0.0, 0.4292], ["N", 0.6667, 0.3333, 0.4292], ["N", 0.8333, 0.6667, 0.4292], ["N", 0.8333, 0.1667, 0.4292], ["Ga", 0.0, 0.5, 0.3864], ["Ga", 0.1667, 0.8333, 0.3864], ["Ga", 0.0, 0.0, 0.3864], ["Ga", 0.1667, 0.3333, 0.3864], ["Ga", 0.3333, 0.6667, 0.3864], ["Ga", 0.3333, 0.1667, 0.3864], ["Ga", 0.5, 0.5, 0.3864], ["Ga", 0.6667, 0.8333, 0.3864], ["Ga", 0.5, 0.0, 0.3864], ["Ga", 0.6667, 0.3333, 0.3864], ["Ga", 0.8333, 0.6667, 0.3864], ["Ga", 0.8333, 0.1667, 0.3864], ["N", 0.1667, 0.6667, 0.3724], ["N", 0.3333, 1.0, 0.3724], ["N", 0.1667, 0.1667, 0.3724], ["N", 0.3333, 0.5, 0.3724], ["N", 0.5, 0.8333, 0.3724], ["N", 0.5, 0.3333, 0.3724], ["N", 0.6667, 0.6667, 0.3724], ["N", 0.8333, 1.0, 0.3724], ["N", 0.6667, 0.1667, 0.3724], ["N", 0.8333, 0.5, 0.3724], ["N", 0.0, 0.8333, 0.3724], ["N", 1.0, 0.3333, 0.3724], ["H", 0.3333, 1.0, 0.3501], ["H", 0.1667, 0.1667, 0.3501], ["H", 0.3333, 0.5, 0.3501], ["H", 0.5, 0.8333, 0.3501], ["H", 0.6667, 0.6667, 0.3501], ["H", 0.6667, 0.1667, 0.3501], ["H", 0.8333, 0.5, 0.3501], ["H", 0.0, 0.8333, 0.3501], ["H", 1.0, 0.3333, 0.3501], ["Ga", 0.9969, 0.5022, 0.0008], ["Ga", 0.1703, 0.8347, 0.0013], ["Ga", 0.0021, 0.9946, 0.9979], ["Ga", 0.164, 0.3306, 0.9987], ["Ga", 0.3266, 0.662, 0.998], ["Ga", 0.3306, 0.1677, 0.9989], ["Ga", 0.4953, 0.5015, 0.9992], ["Ga", 0.6682, 0.8356, 0.9983], ["Ga", 0.4988, 0.0076, 0.9984], ["Ga", 0.6646, 0.3354, 0.0089], ["Ga", 0.8259, 0.6658, 0.9982], ["Ga", 0.8393, 0.1692, 0.002], ["N", 0.1662, 0.6664, 0.0146], ["N", 0.3349, 0.0048, 0.0144], ["N", 0.164, 0.1645, 0.0136], ["N", 0.33, 0.499, 0.0138], ["N", 0.4982, 0.8361, 0.0114], ["N", 0.497, 0.3354, 0.0142], ["N", 0.6628, 0.6675, 0.0134], ["N", 0.8347, 0.9983, 0.0137], ["N", 0.6679, 0.1684, 0.0144], ["N", 0.8304, 0.5034, 0.0149], ["N", 0.9972, 0.8269, 0.0136], ["N", 0.0023, 0.3381, 0.0147], ["Ga", 0.1676, 0.6669, 0.0567], ["Ga", 0.3336, 0.0008, 0.0566], ["Ga", 0.1655, 0.1662, 0.056], ["Ga", 0.3322, 0.4999, 0.0561], ["Ga", 0.4995, 0.8331, 0.0553], ["Ga", 0.4968, 0.3336, 0.0575], ["Ga", 0.6663, 0.6671, 0.0561], ["Ga", 0.8339, 0.9986, 0.0563], ["Ga", 0.6666, 0.1645, 0.0577], ["Ga", 0.8355, 0.5032, 0.0577], ["Ga", 0.9995, 0.8327, 0.0561], ["Ga", 0.0017, 0.3346, 0.0568], ["N", 0.0, 0.5, 0.0708], ["N", 0.1667, 0.8333, 0.0708], ["N", 0.0, 0.0, 0.0708], ["N", 0.1667, 0.3333, 0.0708], ["N", 0.3333, 0.6667, 0.0708], ["N", 0.3333, 0.1667, 0.0708], ["N", 0.5, 0.5, 0.0708], ["N", 0.6667, 0.8333, 0.0708], ["N", 0.5, 0.0, 0.0708], ["N", 0.6667, 0.3333, 0.0708], ["N", 0.8333, 0.6667, 0.0708], ["N", 0.8333, 0.1667, 0.0708], ["Ga", 0.0, 0.5, 0.1136], ["Ga", 0.1667, 0.8333, 0.1136], ["Ga", 0.0, 0.0, 0.1136], ["Ga", 0.1667, 0.3333, 0.1136], ["Ga", 0.3333, 0.6667, 0.1136], ["Ga", 0.3333, 0.1667, 0.1136], ["Ga", 0.5, 0.5, 0.1136], ["Ga", 0.6667, 0.8333, 0.1136], ["Ga", 0.5, 0.0, 0.1136], ["Ga", 0.6667, 0.3333, 0.1136], ["Ga", 0.8333, 0.6667, 0.1136], ["Ga", 0.8333, 0.1667, 0.1136], ["N", 0.1667, 0.6667, 0.1276], ["N", 0.3333, 1.0, 0.1276], ["N", 0.1667, 0.1667, 0.1276], ["N", 0.3333, 0.5, 0.1276], ["N", 0.5, 0.8333, 0.1276], ["N", 0.5, 0.3333, 0.1276], ["N", 0.6667, 0.6667, 0.1276], ["N", 0.8333, 1.0, 0.1276], ["N", 0.6667, 0.1667, 0.1276], ["N", 0.8333, 0.5, 0.1276], ["N", 0.0, 0.8333, 0.1276], ["N", 1.0, 0.3333, 0.1276], ["Ga", 0.1667, 0.6667, 0.1704], ["Ga", 0.3333, 1.0, 0.1704], ["Ga", 0.1667, 0.1667, 0.1704], ["Ga", 0.3333, 0.5, 0.1704], ["Ga", 0.5, 0.8333, 0.1704], ["Ga", 0.5, 0.3333, 0.1704], ["Ga", 0.6667, 0.6667, 0.1704], ["Ga", 0.8333, 1.0, 0.1704], ["Ga", 0.6667, 0.1667, 0.1704], ["Ga", 0.8333, 0.5, 0.1704], ["Ga", 0.0, 0.8333, 0.1704], ["Ga", 1.0, 0.3333, 0.1704], ["N", 0.0, 0.5, 0.1844], ["N", 0.1667, 0.8333, 0.1844], ["N", 0.0, 0.0, 0.1844], ["N", 0.1667, 0.3333, 0.1844], ["N", 0.3333, 0.6667, 0.1844], ["N", 0.3333, 0.1667, 0.1844], ["N", 0.5, 0.5, 0.1844], ["N", 0.6667, 0.8333, 0.1844], ["N", 0.5, 0.0, 0.1844], ["N", 0.6667, 0.3333, 0.1844], ["N", 0.8333, 0.6667, 0.1844], ["N", 0.8333, 0.1667, 0.1844], ["Ga", 0.0, 0.5, 0.2272], ["Ga", 0.1667, 0.8333, 0.2272], ["Ga", 0.0, 0.0, 0.2272], ["Ga", 0.1667, 0.3333, 0.2272], ["Ga", 0.3333, 0.6667, 0.2272], ["Ga", 0.3333, 0.1667, 0.2272], ["Ga", 0.5, 0.5, 0.2272], ["Ga", 0.6667, 0.8333, 0.2272], ["Ga", 0.5, 0.0, 0.2272], ["Ga", 0.6667, 0.3333, 0.2272], ["Ga", 0.8333, 0.6667, 0.2272], ["Ga", 0.8333, 0.1667, 0.2272], ["N", 0.1667, 0.6667, 0.2412], ["N", 0.3333, 1.0, 0.2412], ["N", 0.1667, 0.1667, 0.2412], ["N", 0.3333, 0.5, 0.2412], ["N", 0.5, 0.8333, 0.2412], ["N", 0.5, 0.3333, 0.2412], ["N", 0.6667, 0.6667, 0.2412], ["N", 0.8333, 1.0, 0.2412], ["N", 0.6667, 0.1667, 0.2412], ["N", 0.8333, 0.5, 0.2412], ["N", 0.0, 0.8333, 0.2412], ["N", 1.0, 0.3333, 0.2412], ["H", 0.3333, 1.0, 0.2635], ["H", 0.1667, 0.1667, 0.2635], ["H", 0.3333, 0.5, 0.2635], ["H", 0.5, 0.8333, 0.2635], ["H", 0.6667, 0.6667, 0.2635], ["H", 0.6667, 0.1667, 0.2635], ["H", 0.8333, 0.5, 0.2635], ["H", 0.0, 0.8333, 0.2635], ["H", 1.0, 0.3333, 0.2635], ["Y", 0.6908, 0.699, 0.7473], ["O", 0.6708, 0.8356, 0.9572], ["O", 0.6456, 0.3345, 0.7806], ["Y", 0.99, 0.8166, 0.685], ["O", 0.7112, 0.4181, 0.8406], ["O", 0.327, 0.815, 0.7104], ["O", 0.6824, 0.0025, 0.8273], ["O", 0.6822, 0.3405, 0.9007], ["O", 0.8678, 0.3293, 0.7169], ["O", 0.5027, 0.6922, 0.724], ["Y", 0.2045, 0.7619, 0.871], ["Tb", 0.1565, 0.6506, 0.6798], ["O", 0.5063, 0.1273, 0.7169], ["O", 0.1721, 0.9822, 0.7102], ["Y", 0.7117, 0.2407, 0.8166], ["O", 0.0101, 0.1526, 0.7105], ["Tb", 0.5171, 0.8071, 0.807], ["Tb", 0.6829, 0.1975, 0.6851], ["O", 0.3396, 0.1517, 0.6541], ["O", 0.0518, 0.6156, 0.7763], ["O", 0.5275, 0.0244, 0.6555], ["O", 0.2244, 0.5086, 0.6999], ["Tb", 0.0608, 0.4658, 0.8085], ["O", 0.4296, 0.3793, 0.8369], ["Y", 0.3529, 0.9946, 0.6816], ["Y", 0.6811, 0.5176, 0.6764], ["O", 0.0754, 0.149, 0.8358], ["O", 0.6843, 0.0353, 0.9118], ["O", 0.6779, 0.8852, 0.769], ["Tb", 0.4858, 0.8413, 0.9367], ["O", 0.7092, 0.0346, 0.7128], ["O", 0.194, 0.9071, 0.8379], ["Tb", 0.2467, 0.3062, 0.8094], ["O", 0.8014, 0.6484, 0.9577], ["O", 0.5028, 0.4986, 0.7666], ["Y", 0.145, 0.0842, 0.7496], ["O", 0.0123, 0.6638, 0.7146], ["O", 0.9041, 0.3139, 0.8429], ["Tb", 0.8735, 0.9938, 0.8147], ["O", 0.6805, 0.48, 0.7229], ["Tb", 0.6318, 0.6392, 0.9294], ["O", 0.9271, 0.3191, 0.9064], ["Y", 0.8542, 0.4767, 0.751], ["O", 0.1884, 0.417, 0.7767], ["Y", 0.5116, 0.2969, 0.8708], ["Y", 0.343, 0.0205, 0.8054], ["Tb", 0.5649, 0.9535, 0.8714], ["O", 0.1101, 0.8661, 0.9019], ["O", 0.99, 0.0935, 0.775], ["Y", 0.3022, 0.0128, 0.9297], ["O", 0.4852, 0.4967, 0.9592], ["O", 0.499, 0.5031, 0.6553], ["Tb", 0.0524, 0.2829, 0.8722], ["O", 0.1913, 0.8425, 0.9615], ["O", 0.032, 0.6114, 0.8404], ["Y", 0.8108, 0.9707, 0.6801], ["O", 0.3077, 0.2854, 0.7234], ["O", 0.3256, 0.1843, 0.7806], ["O", 0.0006, 0.4824, 0.6532], ["O", 0.5718, 0.6656, 0.8256], ["O", 0.9772, 0.5146, 0.9615], ["Tb", 0.7225, 0.2226, 0.9332], ["Tb", 0.4173, 0.5661, 0.865], ["Tb", 0.0054, 0.711, 0.9378], ["O", 0.3928, 0.8826, 0.7759], ["Y", 0.6204, 0.5066, 0.8088], ["O", 0.1345, 0.9096, 0.7764], ["O", 0.9162, 0.8523, 0.8375], ["O", 0.8372, 0.1636, 0.656], ["O", 0.6443, 0.8142, 0.654], ["O", 0.0611, 0.6034, 0.9028], ["Tb", 0.0956, 0.001, 0.8691], ["O", 0.1661, 0.318, 0.6522], ["Tb", 0.3219, 0.4796, 0.7401], ["O", 0.3869, 0.9077, 0.901], ["Tb", 0.4995, 0.2979, 0.7454], ["O", 0.5072, 0.1146, 0.8405], ["O", 0.6732, 0.3461, 0.6545], ["Tb", 0.0191, 0.3337, 0.6821], ["O", 0.1613, 0.3277, 0.9587], ["Y", 0.9979, 0.7481, 0.8104], ["O", 0.8752, 0.3093, 0.7802], ["O", 0.3913, 0.7679, 0.8477], ["Tb", 0.2011, 0.1857, 0.6806], ["Tb", 0.8739, 0.1616, 0.7467], ["O", 0.3278, 0.6929, 0.6498], ["O", 0.3085, 0.1635, 0.8951], ["Y", 0.116, 0.4732, 0.9341], ["Y", 0.1776, 0.7863, 0.747], ["O", 0.5121, 0.0405, 0.9581], ["O", 0.0046, 0.9973, 0.6567], ["O", 0.166, 0.8319, 0.6552], ["O", 0.9972, 0.9674, 0.9587], ["Y", 0.522, 0.8989, 0.7362], ["O", 0.3133, 0.6532, 0.9577], ["O", 0.8506, 0.1783, 0.9627], ["O", 0.8497, 0.6708, 0.6522], ["O", 0.9857, 0.0819, 0.8944], ["Y", 0.8751, 0.0342, 0.9349], ["Y", 0.8779, 0.4514, 0.8748], ["O", 0.5416, 0.7478, 0.8987], ["O", 0.5095, 0.4725, 0.8971], ["O", 0.8068, 0.7971, 0.7069], ["O", 0.2346, 0.433, 0.8991], ["Y", 0.4544, 0.6524, 0.6764], ["Tb", 0.3264, 0.3324, 0.929], ["O", 0.2104, 0.4475, 0.8386], ["O", 0.8086, 0.649, 0.78], ["O", 0.3436, 0.1831, 0.9594]]}, "definitions": "The barrier for holes is the channel's valence edge less the insulator's, and that for electrons is the insulator's conduction edge less the channel's. By our own rule, the glass's valence edge passes over one filled level for every 20 anions, which in oxides usually puts it 0.2 to 0.7 eV under the highest, and with nitrogen can put it further. Its conduction edge passes over up to as many empty levels that are spread over fewer than ten atoms.", "run_times": ["r²SCAN and HSE06 on the channel's crystal in our DFT code (4 atoms): 11 s on 16 vCPUs (Intel Xeon).", "melt, quench and vibrations of the glass with PET-MAD, 6 runs (95 atoms): 1,433 to 2,100 s each on 4 vCPUs (AMD EPYC).", "r²SCAN relaxation of the glass in our DFT code, 6 runs (95 atoms): 122 to 414 s each on 16 vCPUs (AMD EPYC, Intel Xeon).", "levels of the glass in our DFT code, once with HSE06 and twice with dielectric-dependent PBE0, 6 runs (95 atoms): 198 to 350 s each on 16 vCPUs (AMD EPYC, Intel Xeon).", "melt and quench of the insulator on the channel with PET-MAD, 10 runs (277 atoms): 621 to 1,674 s each on 16 vCPUs (AMD EPYC, Intel Xeon).", "r²SCAN relaxation of the stack in our DFT code, 10 runs (367 atoms): 305 to 1,172 s each on 16 vCPUs (AMD EPYC, Intel Xeon)."]}